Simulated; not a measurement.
{"formula": "Sc5Ga2Sn", "space_group": "I4/mcm", "property": "a calculation that gave no result", "of": {"calculation": "magnetocrystalline anisotropy", "settings": {"functional": "r2SCAN", "self-consistent": false}}, "method": {"name": "magnetocrystalline anisotropy, for the crystal as relaxed in r²SCAN", "program": "dft"}, "caution": "The crystal's structure or ground state is in some doubt; see the notes after the results.", "structure": {"cell": {"a": 7.346, "c": 12.839}, "sites": [["Sc", "4c", 0, 0, 0], ["Sc", "16l", 0.1604, 0.6604, 0.1437], ["Ga", "8h", 0.3674, 0.8674, 0], ["Sn", "4a", 0, 0, 0.25]], "relaxed_in": "r²SCAN", "starting_structure": "a calculated one from the Alexandria database"}, "ground_state": {"method": "r²SCAN", "program": "dft", "energy_above_hull_meV_per_atom": 0, "magnetic_order": "ferromagnetic", "kind_of_order_is_decided_in_this_method": false}, "notes_on_the_results": {"notes": ["The anisotropy is not settled, since the spins' response to spin–orbit coupling could not be solved.", "The remaining notes are on the crystal's structure and ground state.", "The magnetic order is undecided, since the lowest states are too close to rank with confidence. DFT often gives a metal weak moments that the real one lacks, so this one's may not be real."]}, "run_times": {"this_calculation": ["r²SCAN single point with force-theorem magnetic anisotropy, stopped by an error (16 atoms, 5×5×5 k-mesh, spin-polarised): 53 s on 16 vCPUs (AMD EPYC)."]}}